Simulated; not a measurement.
{"formula": "Bi2TiO5", "space_group": "Pnma", "property": "effective masses", "method": {"name": "r²SCAN without spin–orbit coupling or phonons, as the bare bands' conductivity masses, averaged over each edge's carriers at 300 K", "program": "The DFT code and BoltzTraP2 26.3.1", "known_error": "Without spin–orbit coupling, masses in compounds of Tl, Pb, Bi, Po or At can be far off, and in our tests on two lead chalcogenides were about four times the measured ones or more."}, "notes": ["A carrier's mass is the harmonic mean over directions.", "The distance to the next band is the least at one k-point, among the states within 0.1 eV of the edge.", "Spin–orbit coupling on its heavy atoms can change the masses markedly.", "Values are capped at 50 mₑ. A heavier mass is only rough, and the interpolation's noise can make it far too light.", "Coordinates of k are in the reciprocal axes of the conventional cell.", "The remaining notes are on the crystal's structure and ground state.", "With spin–orbit coupling a gap in r²SCAN is usually too narrow, so it needn't be nearer the real one than the gap without."], "caution": "The crystal's structure or ground state is in some doubt; see the notes after the results.", "structure": {"cell": {"a": 11.313, "b": 3.913, "c": 11.049}, "sites": [["Bi", "4c", 0.0807, 0.25, 0.2168], ["Bi", "4c", 0.1386, 0.25, 0.552], ["Ti", "4c", 0.2101, 0.25, 0.8639], ["O", "4c", 0.0107, 0.25, 0.3976], ["O", "4c", 0.0609, 0.25, 0.8159], ["O", "4c", 0.2546, 0.25, 0.0293], ["O", "4c", 0.2525, 0.25, 0.3725], ["O", "4c", 0.3134, 0.25, 0.7308]], "relaxed_in": "r²SCAN", "starting_structure": "a calculated one from the Alexandria database"}, "values": {"electron_mass_mₑ": 1.3, "electron_masses_by_direction_mₑ": {"along b": 0.98, "along a": 1.2, "along c": 2.7}, "electron_density_of_states_mass_mₑ": 2.5, "effective_density_of_conduction_states_at_300_K_per_cm3": 9.8e+19, "conduction_bottom_at": "near k = (0, 0.17, 0)", "distance_to_the_next_conduction_band_eV": 0.06, "hole_mass_mₑ": 1.8, "hole_masses_by_direction_mₑ": {"along b": 0.76, "along a": 3.3, "along c": "over 50"}, "hole_density_of_states_mass_mₑ": 4.7, "effective_density_of_valence_states_at_300_K_per_cm3": 2.6e+20, "valence_top_at": "zone-boundary point k = (0, 0.5, 0.5)", "distance_to_the_next_valence_band_eV": 0.0}, "ground_state": {"method": "r²SCAN", "program": "dft", "energy_above_hull_meV_per_atom": 37, "magnetic_order": "none"}, "notes_on_the_results": {"notes": ["Holes, whose edge lies at the zone-boundary point k = (0, 0.5, 0.5): 0.76 mₑ along b, 3.31 along a and 170 along c, with a harmonic mean of 1.84. Their density-of-states mass, with all bands and valleys, is 4.73 mₑ. Two bands meet at the edge.", "The remaining notes are on the crystal's structure and ground state.", "Another structure of this formula, one from the Materials Project in space group Cmc2_1, lies 23 meV per atom below the crystal.", "The ground state's band edges weren't searched for again with spin–orbit coupling, so its gap with that may be too wide.", "Without spin–orbit coupling, a wide gap in r²SCAN of an oxide of Bi is typically within about 10% of the measured edge of absorption."]}, "run_times": {"this_property": ["r²SCAN single point with band energies, 6 runs (32 atoms, 20 k-points): from 18 s (bands at 50 k-points) to 60 s (bands at 320 k-points) on 16 vCPUs (AMD EPYC), summing to 3.7 min.", "r²SCAN single point with band energies (32 atoms, 20 k-points, bands at 2 k-points): 24 s on 4 vCPUs (AMD EPYC).", "BoltzTraP2, band interpolation and Boltzmann transport (32 atoms, 14 bands, 459 irreducible k-points): 8 s on 4 vCPUs (AMD EPYC).", "Together these used 61 vCPU-minutes."]}}